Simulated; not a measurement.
{"material": "LaC₂ on InGaP₂(001)", "family": "metallic compounds on III–V and II–VI semiconductors", "design": {"semiconductor": "InGaP2", "face": "(001)", "contact": "LaC2"}, "name": "LaC₂ on InGaP₂(001)", "semiconductor": "InGaP2", "semiconductor_face": "(001)", "contact": "LaC2", "contact_structure": "relaxed from COD 4124622", "contact_space_group": "I4/mmm", "spin": "none, so any magnetic order is left out", "terminating_element": null, "segregated_element": null, "method": "Periodic cells of alternating semiconductor and contact, each with two interfaces and its own orientation of the contact, which takes the strain. The learned potential PET-MAD chose each cell's endings and arrangement. Our DFT code then relaxed all but the semiconductor's middle in r²SCAN (PAW, 480 eV). A barrier joins r²SCAN's Fermi level to the bulk's HSE06 band edges through the electrostatic potential in that middle, with spin–orbit coupling in the valence edge. It and the interface energy are means of the cell's two interfaces. The interface energy is against the bulk semiconductor and the strained contact, whose strain energy is the learned potential's, at the chemical potentials given, which are in the middle of any range that is left free, and against the pure element for any added atoms. That with no reservoir has each cell at the potentials that favour it least, of those that the two crystals allow with the difference between the two mixed elements held as given. A relaxation has settled once its forces are under 0.12 eV/Å and the next step promises under 0.03 eV, or once they are under 0.35 eV/Å and two steps have gained under 0.03 eV.", "check_against_measurements": {"summary": "This method failed its comparison with measurements on such contacts. Against 47 published barriers of cleanly laid contacts on III–V crystals, nearly all pure metals and two on an antimony-covered face, it was 0.30 eV off (root mean square), and 0.19 eV too low on average. The difference between two contacts on one crystal was 0.22 eV off, which is worse than the 0.17 eV of predicting none, though the difference between two semiconductors under one metal did beat that. These compounds, the ordered alloys and interface energies are unchecked. So these values are this method's, and aren't known to be a real contact's.", "properties": {}}, "notes": ["every interface is clean and at 0 K; the search lets the outer 3 to 4 Å of each crystal mix, which for a reactive metal can take up most or all of the contact, as that may be only 11 Å thick", "the search is short and can miss the lowest arrangement, and the barriers have no image lowering or band bending", "the k-mesh is shifted to leave out the zone's centre, so states at a band's very edge aren't sampled; a negative barrier means that the Fermi level lies in the band, and its size is rough", "VASP supplied the band edges' small steps from the k-mesh to the true extrema, and the spin–orbit shift", "the two mixed elements' chemical potentials differ as the energies of formation of InP and GaP do, or as nearly as the contact allows", "InGaP₂ is an ordered crystal, which stands for the alloy with equal parts"], "caution": "Some of these results are doubtful; see the notes after them.", "electron_barrier_eV": 0.5, "hole_barrier_eV": 1.23, "hse06_band_gap_eV": 1.73, "interface_energy_J_per_m2": -0.57, "interface_energy_with_no_reservoir_J_per_m2": 0.01, "values_are": "means over the cells", "cells_without_a_result": 0, "barrier_standard_error_eV": 0.21, "barrier_standard_error_is": "from these cells' scatter", "chemical_potentials_against_the_elements_eV": {"In": -0.35, "Ga": -0.64, "P": -0.35, "La": -0.6, "C": -0.3}, "cells": [{"contact_face": "(101)", "contact_strains_percent": [4.3, 1.2], "area_angstrom2": 64.1, "formula": "C32Ga13In15La22P31", "electron_barrier_eV": 0.82, "hole_barrier_eV": 0.91, "interface_energy_J_per_m2": -0.71, "rough_electron_barriers_at_the_semiconductors_upper_and_lower_faces_from_the_field_in_its_middle_eV": [0.9, 0.74], "k_mesh": [4, 4, 1], "largest_force_eV_per_angstrom": 0.047, "relaxation_settled": true, "thickest_mixed_layer_angstrom": 2.4, "contact_atoms": 54, "contact_atoms_over_3.6_angstrom_from_the_semiconductors": 41, "structure_from_the_learned_potential": {"lattice_angstrom": [[8.004, 0.0, 0.0], [0.0, 8.004, 0.0], [3.599, -2.285, 37.718]], "species": ["La", "La", "La", "La", "C", "C", "C", "C", "C", "C", "C", "C", "La", "La", "La", "La", "P", "P", "P", "In", "In", "In", "La", "P", "P", "P", "P", "Ga", "Ga", "Ga", "Ga", "P", "P", "P", "P", "In", "In", "In", "In", "P", "P", "P", "P", "Ga", "Ga", "Ga", "Ga", "P", "P", "P", "P", "In", "In", "In", "In", "P", "P", "P", "P", "Ga", "Ga", "Ga", "Ga", "P", "P", "P", "P", "In", "In", "In", "In", "La", "Ga", "P", "P", "P", "P", "La", "La", "La", "La", "C", "C", "C", "C", "C", "C", "C", "C", "La", "La", "La", "La", "C", "C", "C", "C", "C", "C", "C", "C", "La", "La", "La", "La", "C", "C", "C", "C", "C", "C", "C", "C"], "cartesian_positions_angstrom": [[5.724, 0.265, -16.522], [5.726, 4.274, -16.504], [1.71, 6.267, -16.487], [1.744, 2.285, -16.492], [4.035, 6.248, -15.224], [4.049, 2.361, -15.184], [0.016, 0.259, -15.131], [0.04, 4.229, -15.116], [1.18, 0.353, -14.598], [5.172, 6.232, -14.599], [5.19, 2.315, -14.571], [1.147, 4.175, -14.468], [3.614, 0.247, -13.478], [7.325, 2.214, -13.234], [3.499, 4.389, -13.262], [7.417, 6.226, -13.195], [2.038, 6.592, -11.875], [6.001, 4.132, -11.488], [5.975, 0.166, -11.482], [1.94, 4.558, -10.077], [5.964, 6.117, -9.852], [5.995, 2.118, -9.796], [1.995, 0.1, -9.478], [0.084, 5.992, -8.418], [3.889, 6.023, -8.392], [3.909, 2.022, -8.376], [0.083, 2.019, -8.377], [-0.062, 0.045, -7.007], [0.005, 4.0, -7.024], [4.089, 8.053, -7.009], [3.986, 4.01, -7.033], [6.015, -0.017, -5.684], [5.998, 4.007, -5.727], [2.011, 8.009, -5.742], [1.998, 4.011, -5.713], [6.003, 6.003, -4.164], [6.003, 2.001, -4.164], [2.001, 6.003, -4.164], [2.001, 2.001, -4.164], [8.004, 6.003, -2.616], [0.0, 2.001, -2.616], [4.002, 6.003, -2.616], [4.002, 2.001, -2.616], [0.0, 0.0, -1.308], [0.0, 4.002, -1.308], [4.002, 8.004, -1.308], [4.002, 4.002, -1.308], [6.003, 0.0, 0.0], [6.003, 4.002, 0.0], [2.001, 8.004, 0.0], [2.001, 4.002, 0.0], [6.003, 6.003, 1.549], [6.003, 2.001, 1.549], [2.001, 6.003, 1.549], [2.001, 2.001, 1.549], [8.004, 6.003, 3.098], [0.0, 2.001, 3.098], [4.002, 6.003, 3.098], [4.002, 2.001, 3.098], [0.0, 0.0, 4.406], [0.0, 4.002, 4.406], [4.002, 8.004, 4.406], [4.002, 4.002, 4.406], [6.019, -0.005, 5.686], [6.059, 3.998, 5.803], [1.988, 7.995, 5.686], [1.944, 3.993, 5.783], [2.642, 6.052, 7.156], [2.641, 1.933, 7.155], [5.376, 6.08, 7.182], [5.374, 1.916, 7.18], [-0.005, 3.991, 8.379], [0.313, 0.0, 8.724], [1.994, 5.939, 9.625], [1.995, 2.038, 9.626], [5.994, 5.918, 9.638], [5.999, 2.064, 9.637], [4.155, -0.007, 11.056], [4.104, 3.996, 11.088], [-0.011, 6.035, 11.658], [-0.012, 1.957, 11.661], [6.26, -0.005, 12.727], [6.284, 3.998, 12.743], [2.365, 6.025, 12.798], [2.364, 1.984, 12.798], [3.558, 6.003, 13.244], [3.558, 1.979, 13.243], [7.415, 3.995, 13.364], [7.378, -0.008, 13.388], [1.803, 3.995, 14.64], [1.789, -0.006, 14.651], [5.781, 6.0, 14.665], [5.781, 1.989, 14.666], [0.098, 2.004, 16.023], [4.092, 3.996, 16.004], [0.099, 5.996, 16.023], [4.09, -0.002, 16.01], [1.251, 1.994, 16.584], [5.228, 3.99, 16.601], [1.254, 5.992, 16.581], [5.227, -0.01, 16.604], [3.552, 1.992, 17.938], [7.552, 3.996, 17.931], [3.559, 5.991, 17.935], [7.556, -0.012, 17.932], [5.858, 2.002, 19.293], [1.864, 4.004, 19.268], [5.857, 5.988, 19.297], [1.871, -0.011, 19.28], [7.017, 1.994, 19.842], [3.004, 3.989, 19.856], [7.009, 5.992, 19.861], [3.014, -0.019, 19.863]]}, "structure_relaxed_in_r2scan": {"lattice_angstrom": [[8.004, 0.0, 0.0], [0.0, 8.004, 0.0], [3.574, -2.279, 37.761]], "species": ["La", "La", "La", "La", "C", "C", "C", "C", "C", "C", "C", "C", "La", "La", "La", "La", "P", "P", "P", "In", "In", "In", "La", "P", "P", "P", "P", "Ga", "Ga", "Ga", "Ga", "P", "P", "P", "P", "In", "In", "In", "In", "P", "P", "P", "P", "Ga", "Ga", "Ga", "Ga", "P", "P", "P", "P", "In", "In", "In", "In", "P", "P", "P", "P", "Ga", "Ga", "Ga", "Ga", "P", "P", "P", "P", "In", "In", "In", "In", "La", "Ga", "P", "P", "P", "P", "La", "La", "La", "La", "C", "C", "C", "C", "C", "C", "C", "C", "La", "La", "La", "La", "C", "C", "C", "C", "C", "C", "C", "C", "La", "La", "La", "La", "C", "C", "C", "C", "C", "C", "C", "C"], "cartesian_positions_angstrom": [[5.746, 0.265, -16.522], [5.73, 4.262, -16.506], [1.724, 6.281, -16.506], [1.798, 2.294, -16.513], [4.019, 6.265, -15.274], [4.084, 2.368, -15.193], [0.048, 0.23, -15.134], [0.037, 4.248, -15.141], [1.218, 0.36, -14.619], [5.157, 6.239, -14.627], [5.258, 2.296, -14.628], [1.164, 4.193, -14.52], [3.64, 0.255, -13.501], [7.347, 2.219, -13.267], [3.504, 4.39, -13.316], [7.37, 6.219, -13.238], [2.024, 6.575, -11.9], [5.995, 4.134, -11.482], [5.992, 0.174, -11.486], [1.864, 4.5, -10.172], [5.952, 6.132, -9.86], [5.981, 2.126, -9.804], [1.974, 0.096, -9.534], [0.087, 5.97, -8.426], [3.861, 6.01, -8.406], [3.878, 2.018, -8.385], [0.092, 2.022, -8.379], [-0.048, 0.035, -7.003], [-0.006, 3.996, -7.025], [4.064, 8.033, -7.013], [3.98, 4.006, -7.045], [6.009, -0.016, -5.695], [5.988, 4.005, -5.728], [2.008, 8.009, -5.729], [1.994, 4.009, -5.71], [6.003, 6.003, -4.164], [6.003, 2.001, -4.164], [2.001, 6.003, -4.164], [2.001, 2.001, -4.164], [8.004, 6.003, -2.616], [0.0, 2.001, -2.616], [4.002, 6.003, -2.616], [4.002, 2.001, -2.616], [0.0, 0.0, -1.308], [0.0, 4.002, -1.308], [4.002, 8.004, -1.308], [4.002, 4.002, -1.308], [6.003, 0.0, 0.0], [6.003, 4.002, 0.0], [2.001, 8.004, 0.0], [2.001, 4.002, 0.0], [6.003, 6.003, 1.549], [6.003, 2.001, 1.549], [2.001, 6.003, 1.549], [2.001, 2.001, 1.549], [8.004, 6.003, 3.098], [0.0, 2.001, 3.098], [4.002, 6.003, 3.098], [4.002, 2.001, 3.098], [0.0, 0.0, 4.406], [0.0, 4.002, 4.406], [4.002, 8.004, 4.406], [4.002, 4.002, 4.406], [6.032, -0.0, 5.682], [6.052, 4.002, 5.789], [1.969, 8.002, 5.702], [1.954, 4.002, 5.78], [2.667, 6.053, 7.17], [2.666, 1.949, 7.166], [5.378, 6.077, 7.177], [5.377, 1.926, 7.176], [-0.001, 4.0, 8.358], [0.319, 0.002, 8.634], [2.027, 5.952, 9.644], [2.026, 2.04, 9.64], [6.04, 5.916, 9.615], [6.046, 2.068, 9.614], [4.165, -0.008, 11.027], [4.124, 3.995, 11.04], [-0.016, 6.043, 11.686], [-0.013, 1.956, 11.686], [6.259, -0.006, 12.723], [6.291, 3.999, 12.714], [2.339, 6.028, 12.786], [2.338, 1.969, 12.786], [3.539, 5.989, 13.22], [3.538, 2.003, 13.22], [7.411, 3.995, 13.367], [7.377, -0.001, 13.401], [1.801, 3.998, 14.649], [1.766, -0.003, 14.655], [5.77, 5.998, 14.664], [5.768, 1.994, 14.661], [0.09, 2.006, 16.012], [4.092, 4.0, 15.981], [0.097, 5.983, 16.007], [4.097, -0.004, 15.999], [1.237, 2.001, 16.592], [5.214, 3.998, 16.616], [1.241, 5.995, 16.596], [5.224, -0.006, 16.623], [3.552, 1.994, 17.939], [7.514, 3.998, 17.936], [3.564, 6.001, 17.94], [7.561, -0.012, 17.945], [5.851, 2.019, 19.302], [1.85, 3.998, 19.272], [5.86, 5.976, 19.314], [1.894, -0.004, 19.283], [7.005, 1.977, 19.861], [2.979, 3.997, 19.876], [7.01, 6.028, 19.888], [3.029, -0.019, 19.884]]}}, {"contact_face": "(001)", "contact_strains_percent": [1.2, 1.2], "area_angstrom2": 64.1, "formula": "C29Ga16In16La20P36", "electron_barrier_eV": 0.1, "hole_barrier_eV": 1.64, "interface_energy_J_per_m2": -0.51, "rough_electron_barriers_at_the_semiconductors_upper_and_lower_faces_from_the_field_in_its_middle_eV": [0.25, -0.06], "k_mesh": [4, 4, 1], "largest_force_eV_per_angstrom": 0.088, "relaxation_settled": true, "thickest_mixed_layer_angstrom": 0.0, "contact_atoms": 49, "contact_atoms_over_3.6_angstrom_from_the_semiconductors": 36, "structure_from_the_learned_potential": {"lattice_angstrom": [[8.004, 0.0, 0.0], [0.0, 8.004, 0.0], [-3.993, -4.027, 38.473]], "species": ["La", "La", "La", "La", "C", "C", "C", "C", "C", "C", "La", "La", "La", "La", "P", "P", "P", "P", "In", "In", "In", "In", "P", "P", "P", "P", "Ga", "Ga", "Ga", "Ga", "P", "P", "P", "P", "In", "In", "In", "In", "P", "P", "P", "P", "Ga", "Ga", "Ga", "Ga", "P", "P", "P", "P", "In", "In", "In", "In", "P", "P", "P", "P", "Ga", "Ga", "Ga", "Ga", "P", "P", "P", "P", "In", "In", "In", "In", "P", "P", "P", "P", "Ga", "Ga", "Ga", "Ga", "P", "P", "P", "P", "La", "La", "La", "La", "C", "C", "C", "C", "C", "C", "C", "La", "La", "La", "La", "C", "C", "C", "C", "C", "C", "C", "C", "La", "La", "La", "La", "C", "C", "C", "C", "C", "C", "C", "C"], "cartesian_positions_angstrom": [[2.01, 8.019, -16.115], [6.012, 4.017, -16.116], [6.011, 8.015, -15.8], [2.009, 4.013, -15.809], [4.007, 6.017, -15.336], [0.004, 2.014, -15.336], [8.013, 6.015, -15.336], [4.012, 2.013, -15.336], [1.997, 4.005, -13.237], [6.0, 0.003, -13.228], [4.021, 6.007, -12.807], [0.018, 2.004, -12.807], [4.022, 2.004, -12.807], [0.018, 6.007, -12.807], [6.024, 4.005, -11.745], [2.022, 8.007, -11.747], [2.035, 4.005, -11.458], [6.037, 8.007, -11.448], [6.004, 5.901, -9.874], [2.002, 1.901, -9.877], [2.004, 6.119, -9.879], [6.006, 2.118, -9.876], [0.003, 6.007, -8.344], [4.002, 6.006, -8.343], [0.002, 2.005, -8.342], [4.004, 2.006, -8.344], [-0.014, 0.004, -7.016], [0.021, 4.008, -7.016], [4.022, 8.01, -7.017], [3.987, 4.006, -7.015], [6.006, -0.0, -5.723], [6.007, 4.002, -5.746], [2.005, 8.004, -5.746], [2.004, 4.002, -5.722], [6.003, 6.003, -4.164], [6.003, 2.001, -4.164], [2.001, 6.003, -4.164], [2.001, 2.001, -4.164], [8.004, 6.003, -2.616], [0.0, 2.001, -2.616], [4.002, 6.003, -2.616], [4.002, 2.001, -2.616], [0.0, 0.0, -1.308], [0.0, 4.002, -1.308], [4.002, 8.004, -1.308], [4.002, 4.002, -1.308], [6.003, 0.0, 0.0], [6.003, 4.002, 0.0], [2.001, 8.004, 0.0], [2.001, 4.002, 0.0], [6.003, 6.003, 1.549], [6.003, 2.001, 1.549], [2.001, 6.003, 1.549], [2.001, 2.001, 1.549], [8.004, 6.003, 3.098], [0.0, 2.001, 3.098], [4.002, 6.003, 3.098], [4.002, 2.001, 3.098], [0.0, 0.0, 4.406], [0.0, 4.002, 4.406], [4.002, 8.004, 4.406], [4.002, 4.002, 4.406], [6.003, -0.006, 5.746], [6.003, 3.996, 5.725], [2.002, 7.998, 5.717], [2.001, 3.996, 5.716], [1.998, 5.998, 7.237], [1.998, 1.996, 7.237], [6.0, 5.984, 7.269], [6.0, 2.009, 7.27], [3.982, 5.97, 8.825], [3.981, 2.011, 8.827], [0.013, 5.968, 8.826], [0.013, 2.008, 8.826], [3.97, 7.992, 10.071], [0.022, 7.99, 10.072], [0.1, 3.988, 10.165], [3.892, 3.991, 10.166], [5.997, 7.993, 11.457], [5.998, 3.994, 11.494], [1.996, 7.999, 11.501], [1.996, 3.993, 11.724], [7.914, 6.079, 12.82], [7.91, 1.904, 12.82], [4.088, 6.078, 12.821], [4.086, 1.904, 12.821], [6.0, -0.011, 13.254], [6.003, 3.989, 13.271], [2.0, 7.989, 13.276], [0.031, 2.024, 15.357], [0.034, 5.951, 15.357], [3.963, 2.023, 15.358], [3.96, 5.949, 15.357], [6.006, 3.991, 15.812], [2.006, 7.994, 15.81], [6.008, 7.995, 15.856], [2.005, 3.99, 16.116], [3.98, 5.973, 16.635], [3.98, 2.017, 16.636], [0.024, 5.973, 16.635], [0.024, 2.018, 16.636], [2.003, -0.008, 18.538], [2.003, 3.994, 18.661], [6.005, -0.007, 18.596], [6.005, 3.995, 18.539], [0.016, 1.998, 19.243], [0.016, 5.988, 19.244], [4.006, 1.998, 19.244], [4.006, 5.988, 19.244], [2.007, -0.007, 19.823], [2.008, 3.994, 19.946], [6.01, -0.009, 19.874], [6.009, 3.995, 19.824], [0.003, 1.987, 21.85], [0.006, 5.997, 21.851], [4.017, 1.986, 21.851], [4.014, 5.999, 21.85]]}, "structure_relaxed_in_r2scan": {"lattice_angstrom": [[8.004, 0.0, 0.0], [0.0, 8.004, 0.0], [-3.997, -4.02, 38.473]], "species": ["La", "La", "La", "La", "C", "C", "C", "C", "C", "C", "La", "La", "La", "La", "P", "P", "P", "P", "In", "In", "In", "In", "P", "P", "P", "P", "Ga", "Ga", "Ga", "Ga", "P", "P", "P", "P", "In", "In", "In", "In", "P", "P", "P", "P", "Ga", "Ga", "Ga", "Ga", "P", "P", "P", "P", "In", "In", "In", "In", "P", "P", "P", "P", "Ga", "Ga", "Ga", "Ga", "P", "P", "P", "P", "In", "In", "In", "In", "P", "P", "P", "P", "Ga", "Ga", "Ga", "Ga", "P", "P", "P", "P", "La", "La", "La", "La", "C", "C", "C", "C", "C", "C", "C", "La", "La", "La", "La", "C", "C", "C", "C", "C", "C", "C", "C", "La", "La", "La", "La", "C", "C", "C", "C", "C", "C", "C", "C"], "cartesian_positions_angstrom": [[2.005, 8.012, -16.15], [6.007, 4.01, -16.14], [6.005, 8.011, -15.801], [2.003, 4.01, -15.807], [4.012, 6.007, -15.344], [0.013, 2.002, -15.344], [8.018, 6.019, -15.344], [4.013, 2.015, -15.344], [1.981, 4.008, -13.251], [5.981, 0.006, -13.248], [4.035, 6.006, -12.841], [0.027, 2.012, -12.841], [4.036, 2.013, -12.841], [0.027, 6.005, -12.841], [6.039, 4.008, -11.68], [2.037, 8.011, -11.69], [2.061, 4.008, -11.476], [6.064, 8.01, -11.474], [5.999, 5.916, -9.903], [1.998, 1.914, -9.91], [1.998, 6.101, -9.911], [6.0, 2.099, -9.903], [-0.001, 6.01, -8.343], [3.996, 6.005, -8.343], [-0.002, 2.001, -8.343], [3.996, 2.005, -8.343], [-0.016, 0.003, -7.024], [0.016, 4.005, -7.03], [4.016, 8.007, -7.028], [3.984, 4.005, -7.026], [6.001, 0.0, -5.708], [6.003, 4.003, -5.729], [2.001, 8.005, -5.726], [1.999, 4.003, -5.708], [6.003, 6.003, -4.164], [6.003, 2.001, -4.164], [2.001, 6.003, -4.164], [2.001, 2.001, -4.164], [8.004, 6.003, -2.616], [0.0, 2.001, -2.616], [4.002, 6.003, -2.616], [4.002, 2.001, -2.616], [0.0, 0.0, -1.308], [0.0, 4.002, -1.308], [4.002, 8.004, -1.308], [4.002, 4.002, -1.308], [6.003, 0.0, 0.0], [6.003, 4.002, 0.0], [2.001, 8.004, 0.0], [2.001, 4.002, 0.0], [6.003, 6.003, 1.549], [6.003, 2.001, 1.549], [2.001, 6.003, 1.549], [2.001, 2.001, 1.549], [8.004, 6.003, 3.098], [0.0, 2.001, 3.098], [4.002, 6.003, 3.098], [4.002, 2.001, 3.098], [0.0, 0.0, 4.406], [0.0, 4.002, 4.406], [4.002, 8.004, 4.406], [4.002, 4.002, 4.406], [6.003, -0.003, 5.732], [6.003, 3.998, 5.711], [2.001, 8.001, 5.705], [2.001, 3.999, 5.705], [2.0, 6.0, 7.258], [2.0, 1.997, 7.258], [6.002, 5.985, 7.285], [6.002, 2.011, 7.286], [3.988, 5.983, 8.824], [3.987, 2.007, 8.825], [0.012, 5.983, 8.824], [0.013, 2.006, 8.825], [3.979, 7.996, 10.12], [0.021, 7.996, 10.121], [0.1, 3.994, 10.176], [3.899, 3.995, 10.176], [6.002, 7.997, 11.485], [6.002, 3.996, 11.501], [2.0, 8.006, 11.518], [1.999, 3.998, 11.665], [7.896, 6.072, 12.851], [7.897, 1.918, 12.851], [4.106, 6.073, 12.85], [4.106, 1.918, 12.85], [6.002, -0.005, 13.283], [6.005, 3.994, 13.282], [2.002, 7.989, 13.281], [0.044, 2.038, 15.364], [0.04, 5.949, 15.363], [3.956, 2.04, 15.363], [3.958, 5.946, 15.363], [6.003, 3.993, 15.792], [2.001, 7.992, 15.796], [6.003, 7.994, 15.898], [2.001, 3.993, 16.151], [3.996, 5.996, 16.645], [4.001, 1.985, 16.645], [0.014, 5.994, 16.646], [0.008, 1.986, 16.646], [2.005, -0.008, 18.533], [2.008, 3.99, 18.649], [6.01, -0.012, 18.608], [6.007, 3.994, 18.52], [0.011, 2.006, 19.246], [0.012, 5.978, 19.246], [3.999, 2.005, 19.246], [3.999, 5.98, 19.246], [2.004, -0.009, 19.82], [2.009, 3.992, 19.95], [6.01, -0.01, 19.895], [6.007, 3.993, 19.809], [-0.006, 1.979, 21.837], [-0.007, 6.003, 21.837], [4.026, 1.98, 21.837], [4.027, 6.002, 21.837]]}}, {"contact_face": "(211)", "contact_strains_percent": [5.1, 1.2], "area_angstrom2": 64.1, "formula": "C28Ga16In16La19P36", "electron_barrier_eV": 0.59, "hole_barrier_eV": 1.14, "interface_energy_J_per_m2": -0.48, "rough_electron_barriers_at_the_semiconductors_upper_and_lower_faces_from_the_field_in_its_middle_eV": [0.73, 0.46], "k_mesh": [4, 4, 1], "largest_force_eV_per_angstrom": 0.112, "relaxation_settled": true, "thickest_mixed_layer_angstrom": 1.1, "contact_atoms": 47, "contact_atoms_over_3.6_angstrom_from_the_semiconductors": 35, "structure_from_the_learned_potential": {"lattice_angstrom": [[-8.004, 0.0, 0.0], [-4.002, -8.004, 0.0], [-3.508, -1.066, 38.77]], "species": ["C", "C", "C", "La", "La", "C", "C", "C", "C", "C", "La", "La", "P", "La", "P", "P", "P", "P", "In", "In", "In", "In", "P", "P", "P", "P", "Ga", "Ga", "Ga", "Ga", "P", "P", "P", "P", "In", "In", "In", "In", "P", "P", "P", "P", "Ga", "Ga", "Ga", "Ga", "P", "P", "P", "P", "In", "In", "In", "In", "P", "P", "P", "P", "Ga", "Ga", "Ga", "Ga", "P", "P", "P", "P", "In", "In", "In", "In", "P", "P", "P", "P", "Ga", "Ga", "Ga", "Ga", "P", "La", "La", "P", "P", "La", "La", "C", "C", "C", "C", "La", "La", "C", "C", "C", "C", "La", "La", "C", "C", "C", "C", "La", "La", "C", "C", "C", "C", "La", "La", "C", "C", "C", "C", "La", "La"], "cartesian_positions_angstrom": [[-2.178, -2.09, -16.351], [-7.22, -6.425, -16.232], [-8.287, -5.756, -15.964], [-4.792, -0.592, -15.479], [-2.714, -4.685, -15.319], [-1.655, -2.0, -15.191], [-4.969, -3.462, -14.767], [-11.064, -7.472, -14.739], [-6.07, -2.834, -14.449], [-4.15, -6.894, -14.425], [-6.348, -5.623, -13.649], [-8.008, -1.685, -13.164], [-8.227, -7.644, -12.584], [-4.099, -2.493, -12.442], [-9.76, -3.98, -11.756], [-6.252, -7.989, -11.572], [-6.041, -0.041, -11.398], [-6.177, -3.949, -11.308], [-9.991, -5.873, -10.021], [-1.898, -2.135, -9.916], [-6.073, -6.01, -9.842], [-5.983, -2.004, -9.675], [-3.988, -5.993, -8.419], [-3.893, -2.018, -8.318], [-8.074, -6.001, -8.337], [-8.023, -1.964, -8.264], [-8.012, -4.026, -7.0], [-3.991, -4.037, -7.035], [-7.994, -7.984, -7.02], [0.003, 0.07, -7.015], [-2.008, -4.011, -5.714], [-5.993, -4.004, -5.733], [-5.997, -0.007, -5.726], [-5.997, -7.988, -5.721], [-10.005, -6.003, -4.164], [-6.003, -6.003, -4.164], [-6.003, -2.001, -4.164], [-2.001, -2.001, -4.164], [-8.004, -6.003, -2.616], [-4.002, -6.003, -2.616], [-4.002, -2.001, -2.616], [-8.004, -2.001, -2.616], [-8.004, -4.002, -1.308], [-4.002, -4.002, -1.308], [-8.004, -8.004, -1.308], [0.0, 0.0, -1.308], [-2.001, -4.002, 0.0], [-6.003, -4.002, 0.0], [-6.003, 0.0, 0.0], [-6.003, -8.004, 0.0], [-10.005, -6.003, 1.549], [-6.003, -6.003, 1.549], [-6.003, -2.001, 1.549], [-2.001, -2.001, 1.549], [-8.004, -6.003, 3.098], [-4.002, -6.003, 3.098], [-4.002, -2.001, 3.098], [-8.004, -2.001, 3.098], [-8.004, -4.002, 4.406], [-4.002, -4.002, 4.406], [-8.004, -8.004, 4.406], [0.0, 0.0, 4.406], [-2.012, -4.004, 5.716], [-5.99, -4.01, 5.744], [-5.982, -0.036, 5.74], [-6.021, -7.978, 5.685], [-2.157, -1.962, 7.195], [-9.949, -6.012, 7.239], [-5.955, -6.024, 7.279], [-5.926, -2.029, 7.337], [-8.159, -1.791, 8.709], [-7.977, -6.092, 8.825], [-3.918, -6.126, 8.821], [-3.928, -2.15, 9.076], [-7.817, -3.912, 9.467], [-3.981, -4.281, 10.245], [-11.871, -7.941, 10.346], [-5.584, -1.152, 10.742], [-6.19, -3.609, 11.049], [-1.738, -2.056, 11.607], [-7.617, -6.098, 11.811], [-2.449, -4.781, 12.217], [-4.199, -0.804, 12.658], [-11.264, -7.409, 13.452], [-5.175, -3.415, 13.662], [-5.608, -6.203, 14.095], [-7.593, -2.17, 14.106], [-8.746, -1.629, 14.283], [-6.737, -5.637, 14.377], [-9.101, -4.374, 15.095], [-3.028, -0.384, 15.22], [-9.44, -7.231, 15.831], [-3.414, -3.23, 15.89], [-10.566, -6.661, 16.063], [-4.522, -2.647, 16.203], [-4.908, -5.5, 16.802], [-6.911, -1.482, 16.786], [-7.277, -4.332, 17.413], [-1.235, -0.298, 17.533], [-8.397, -3.751, 17.671], [-6.354, -7.723, 17.818], [-2.72, -2.55, 18.484], [-8.722, -6.557, 18.465], [-5.084, -1.368, 19.178], [-3.076, -5.374, 19.184], [-6.21, -0.792, 19.395], [-4.198, -4.806, 19.438], [-4.561, -7.612, 20.128], [-6.631, -3.63, 20.034], [-6.897, -6.464, 20.859], [-0.931, -2.45, 20.763], [-8.035, -5.905, 21.085], [-2.067, -1.917, 21.079], [-2.254, -4.712, 21.78], [-4.404, -0.755, 21.83]]}, "structure_relaxed_in_r2scan": {"lattice_angstrom": [[-8.004, 0.0, 0.0], [-4.002, -8.004, 0.0], [-3.459, -1.018, 38.82]], "species": ["C", "C", "C", "La", "La", "C", "C", "C", "C", "C", "La", "La", "P", "La", "P", "P", "P", "P", "In", "In", "In", "In", "P", "P", "P", "P", "Ga", "Ga", "Ga", "Ga", "P", "P", "P", "P", "In", "In", "In", "In", "P", "P", "P", "P", "Ga", "Ga", "Ga", "Ga", "P", "P", "P", "P", "In", "In", "In", "In", "P", "P", "P", "P", "Ga", "Ga", "Ga", "Ga", "P", "P", "P", "P", "In", "In", "In", "In", "P", "P", "P", "P", "Ga", "Ga", "Ga", "Ga", "P", "La", "La", "P", "P", "La", "La", "C", "C", "C", "C", "La", "La", "C", "C", "C", "C", "La", "La", "C", "C", "C", "C", "La", "La", "C", "C", "C", "C", "La", "La", "C", "C", "C", "C", "La", "La"], "cartesian_positions_angstrom": [[-2.185, -2.125, -16.368], [-7.218, -6.469, -16.234], [-8.309, -5.809, -16.02], [-4.819, -0.615, -15.481], [-2.744, -4.712, -15.44], [-1.666, -2.003, -15.209], [-4.971, -3.503, -14.835], [-11.056, -7.478, -14.761], [-6.08, -2.871, -14.479], [-4.132, -6.873, -14.449], [-6.302, -5.659, -13.687], [-7.964, -1.712, -13.234], [-8.17, -7.706, -12.569], [-4.085, -2.567, -12.507], [-9.763, -3.989, -11.719], [-6.216, -7.992, -11.545], [-6.008, -0.03, -11.427], [-6.221, -3.962, -11.333], [-9.998, -5.881, -10.032], [-1.926, -2.138, -9.923], [-6.06, -6.001, -9.857], [-5.982, -2.005, -9.726], [-3.981, -5.987, -8.404], [-3.914, -2.014, -8.312], [-8.071, -6.0, -8.34], [-8.022, -1.957, -8.293], [-8.012, -4.017, -7.019], [-3.998, -4.027, -7.033], [-8.0, -7.983, -7.026], [0.001, 0.063, -7.024], [-2.005, -4.005, -5.712], [-6.002, -4.0, -5.727], [-6.001, -0.004, -5.722], [-6.0, -7.989, -5.719], [-10.005, -6.003, -4.164], [-6.003, -6.003, -4.164], [-6.003, -2.001, -4.164], [-2.001, -2.001, -4.164], [-8.004, -6.003, -2.616], [-4.002, -6.003, -2.616], [-4.002, -2.001, -2.616], [-8.004, -2.001, -2.616], [-8.004, -4.002, -1.308], [-4.002, -4.002, -1.308], [-8.004, -8.004, -1.308], [0.0, 0.0, -1.308], [-2.001, -4.002, 0.0], [-6.003, -4.002, 0.0], [-6.003, 0.0, 0.0], [-6.003, -8.004, 0.0], [-10.005, -6.003, 1.549], [-6.003, -6.003, 1.549], [-6.003, -2.001, 1.549], [-2.001, -2.001, 1.549], [-8.004, -6.003, 3.098], [-4.002, -6.003, 3.098], [-4.002, -2.001, 3.098], [-8.004, -2.001, 3.098], [-8.004, -4.002, 4.406], [-4.002, -4.002, 4.406], [-8.004, -8.004, 4.406], [0.0, 0.0, 4.406], [-2.013, -4.003, 5.713], [-5.986, -4.026, 5.728], [-5.983, -0.028, 5.73], [-6.02, -7.963, 5.68], [-2.12, -1.949, 7.198], [-9.966, -6.012, 7.262], [-5.962, -6.018, 7.311], [-5.908, -2.049, 7.31], [-8.089, -1.792, 8.653], [-7.979, -6.112, 8.806], [-3.932, -6.135, 8.853], [-3.928, -2.162, 9.041], [-8.04, -3.908, 9.56], [-4.056, -4.286, 10.27], [-11.815, -8.001, 10.318], [-5.551, -1.16, 10.698], [-6.236, -3.591, 11.048], [-1.794, -2.073, 11.565], [-7.794, -5.997, 11.778], [-2.532, -4.763, 12.348], [-4.268, -0.767, 12.646], [-11.291, -7.407, 13.511], [-5.205, -3.42, 13.653], [-5.609, -6.201, 14.146], [-7.6, -2.195, 14.16], [-8.756, -1.637, 14.258], [-6.753, -5.646, 14.386], [-9.121, -4.369, 15.116], [-3.046, -0.372, 15.195], [-9.435, -7.233, 15.856], [-3.419, -3.223, 15.925], [-10.565, -6.663, 16.09], [-4.539, -2.658, 16.219], [-4.903, -5.52, 16.82], [-6.913, -1.479, 16.835], [-7.269, -4.329, 17.454], [-1.218, -0.278, 17.55], [-8.398, -3.746, 17.668], [-6.365, -7.734, 17.804], [-2.697, -2.532, 18.509], [-8.697, -6.558, 18.48], [-5.054, -1.355, 19.203], [-3.054, -5.356, 19.217], [-6.188, -0.782, 19.406], [-4.181, -4.8, 19.472], [-4.53, -7.63, 20.162], [-6.612, -3.588, 20.083], [-6.875, -6.478, 20.861], [-0.901, -2.414, 20.782], [-8.002, -5.883, 21.082], [-2.052, -1.935, 21.139], [-2.19, -4.713, 21.842], [-4.374, -0.747, 21.871]]}}], "notes_on_the_results": {"notes": ["in cells 1, 2 and 3 the two interfaces together are rich in the semiconductor's anions, as the search could choose among a face's endings and add atoms; a real contact with fewer to draw on could have another barrier", "at electron barriers under 0.15 eV the Fermi level is inside r²SCAN's own conduction band, whose electrons may hold the barrier up", "in 1 of its 3 cells the two crystals have mixed, so the interface isn't abrupt: the barrier there is that of the mixed layer found, and not of the contact's own crystal and face, and the interface energy includes the heat of that reaction, as far as this thin cell and short search let it go", "the search could add or remove atoms at the chemical potentials given, as if from a reservoir, and the interface energy includes what that gained; had the two crystals been their only source, with pure elements left over or the alloy's proportions shifted, the same cells would give 0.01 J/m², or less if those elements reacted in turn", "along (001) this ordered alloy is a stack of pure planes, and the search tried only three of each face's four endings, so which parent compound's layer meets the contact, and a surplus of up to a plane, may come from that limit or from only a slight preference"]}, "run_times": ["structure search with the learned potential PET-MAD, 4 runs (113 to 151 atoms): 597 to 957 s each on 16 vCPUs (AMD EPYC).", "r²SCAN relaxation in our DFT code, 3 runs (113 to 117 atoms): 103 to 164 s each on 16 vCPUs (AMD EPYC, Intel Xeon).", "r²SCAN single point in our DFT code (113 atoms): 627 s on 16 vCPUs (AMD EPYC).", "r²SCAN single point in our DFT code, 2 runs (115 to 117 atoms): 122 to 157 s each on 16 vCPUs (AMD EPYC, Intel Xeon)."]}